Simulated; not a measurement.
{"film": "amorphous In–Ga–Zn oxide (In:Ga:Zn = 2:1:1)", "defect": "one added H", "method": "Plane-wave PAW DFT in VASP 6.6.1, with the potentials In_d, Ga_d_GW, Zn, O and H, at 450 eV, in a periodic amorphous cell of about 72 metal atoms, made self-consistent at the one k-point (¼, ¼, ¼). Each run begins with a rough one in PBEsol, which in a charged cell gives a BRMIX warning, as it starts from neutral atoms. Every run is a single point at a structure that r²SCAN relaxed in our DFT code, in a cell that a learned potential had quenched. A defect's structure is a minimum from a search about one site. It needn't be the lowest there, nor its charge the stable one. The cell has one defect for about 100 O, and a uniform background cancels any charge. Its O are matched to the perfect film's by the least movement, which also names any vacant site, and a distance from the defect is from the nearest of that site and its H. r²SCAN and LAK are meta-GGAs, and HSE06 is a screened hybrid. A shift is a core electron's binding energy, as XPS sees it, less its element's mean in the perfect cell. An initial-state shift has no hole, and is that of the depth of r²SCAN's 1s level, for the metals too. A shift with the hole comes from the cost in total energy of taking an electron from one atom's O 1s, In 3d, Ga 2p or Zn 2p shell and out of the cell, while the valence electrons relax, without spin, and the atoms and the other core electrons are held. That cost less the 1s level's depth is set against its mean over eight O, or two atoms of that metal, drawn at random from the perfect cell, and the difference is added to the initial-state shift. A defect's cell is aligned with the perfect one on the levels of the half of the atoms that lie furthest from the defect. The atoms described are any hydroxyl's O, the nearest metal to any H on metal and, where electrons are trapped, the nearby metal or pair of metals whose spheres gain most s electrons in r²SCAN. Beside an H, those must also match the metals that hold the electrons in our DFT code. If that leaves no O or no metal, the most changed one is added, which is that within 4 Å whose 1s level the defect moves most, up or down. In, Ga and Zn count as bonded to O within 2.65, 2.35 and 2.5 Å, and to H within 2.45, 2.2 and 2.25, and H to O within 1.3.", "film's_making": "The film is modelled by 8 cubic, periodic and stoichiometric cells of 171 atoms, with no surface and no hydrogen of their own. A learned potential cooled each from a melt, at 10 K/ps from 1,900 to 700 K, at no pressure. r²SCAN relaxed the cells to zero pressure, though a cube keeps a shear stress of about 1 GPa, and aged them: it put a vacancy (neutral, and +2) or a proton at each O, or a hydride beside each metal atom, relaxed, undid that and relaxed again, and kept any form that was over 0.04 eV lower with no O–O or metal–metal bond. A wider search can still find lower ones. A sputtered or ALD film isn't made so, and its structure may differ.", "known_errors": "An initial-state shift can have the wrong sign beside a defect: in our first 450 or so defects, r²SCAN's hole added 0.4 to 1.0 eV at a hydroxyl, and took 0.3 to 1.0 eV from a metal with trapped electrons, 0.2 ± 0.1 from a hydride's metal and 0.1 ± 0.2 from an O beside a vacancy. Beside a charged defect that was alone, with no free carriers, the shifts would be roughly 0.2 eV higher for each positive charge and lower for each negative one, which can be 100% of them, and that isn't added. The few drawn atoms leave the zero of the shifts with a hole unsure by about 0.04 eV, or 8% of a shift of 0.5 eV. In five defects' cells, a cutoff of 600 eV or four k-points moved r²SCAN's shifts by at most 0.01 eV, or 2% of their mean size. Between gases, such shifts were within about 5% of those of PySCF with all electrons, though each metal had only two or three gases. No larger cell was tried, and no second code has repeated a film.", "lab_check": "Against hydroxyls' measured O 1s shifts in eight crystalline hydroxides and oxyhydroxides, r²SCAN's were 14% (0.16 eV) off on average, mostly too small, which passes our bar of 25%. LAK's and HSE06's were 12% off. In amorphous InGaZnO₄, ZnGa₂O₄ and ZnAl₂O₄, seven separations of O 1s from a metal's line, less the same in that metal's own oxide, were 92% (0.23 eV) off in r²SCAN, which misses that bar, though the sources themselves scatter by 0.1 to 0.3 eV. The shifts of metal–metal bonds in GaSe and InSe had the right sign and were 33% too small, but are too few for a test. No shift at a vacancy or a hydride was checked.", "series": "XPS shifts: added H atoms in amorphous In–Ga–Zn oxide (In:Ga:Zn = 2:1:1)", "cell": {"name": "cell 5, site 77", "atoms_with_no_defect": "In36 Ga18 Zn18 O99", "side_Å": 13.19, "film's_density_g/cm³": 6.1}, "charge": "−1", "hydrogen_is": "H on metal", "atoms_within_4_Å_of_the_defect_or_described_below,_by_their_numbers_in_this_cell,_xyz_in_Å": "H 171: 0.00 0.00 0.00; In 26: 0.91 -0.40 -1.48; In 13: -1.39 1.02 1.49; Zn 60: 1.04 2.17 0.23; O 158: -1.49 -1.96 -0.16; O 94: -0.92 2.34 -0.11; O 77: 0.59 1.57 2.12; O 112: 2.33 1.19 -0.89; Zn 71: -1.00 -2.35 1.66; Zn 69: -1.36 1.97 -1.97; O 125: 2.29 -1.05 1.83; O 108: 0.23 1.05 -2.93; O 101: 2.55 -1.60 -1.09; O 131: -1.75 -0.70 2.61; O 166: -0.10 -1.63 -2.94; O 145: -2.45 0.35 -2.34; In 1: -3.21 -1.02 -0.89; O 136: -3.45 0.45 0.72; Zn 68: 1.94 0.40 2.96; In 5: 3.59 -0.33 0.35; In 22: -1.01 -3.29 -1.76", "about_this_form": ["This form came from a search for H on metal, which usually isn't the lowest at this charge: in r²SCAN a hydroxyl beside a metal–metal bond is often lower."], "atoms": [{"line": "O 1s of atom 158", "is": "the most changed O within 4 Å", "neighbours_(and_how_many_O_each_metal_has)": "Zn at 1.93 Å (4 O), In at 2.09 Å (6 O), In at 2.13 Å (5 O)", "from_the_defect_Å": 2.47, "in_the_perfect_film": "Zn at 2.12 Å (4 O), In at 2.20 Å (5 O), In at 2.27 Å (5 O), In at 2.37 Å (6 O)", "moved_from_there_Å": 1.22, "initial-state_shift_in_r²SCAN_eV": -0.53, "of_which_the_change_from_the_perfect_film_eV": -1.04, "shift_with_the_hole_eV": {"r²SCAN": -0.69, "LAK": -0.71, "HSE06": -0.73}}, {"line": "In 3d of atom 26", "is": "the nearest metal to an H on metal", "neighbours": "O at 2.06, 2.16, 2.17 and 2.21 Å; H at 1.78 Å; nearest metal Zn at 3.09 Å", "from_the_defect_Å": 1.78, "in_the_perfect_film": "O at 2.07, 2.16, 2.18, 2.19 and 2.20 Å; nearest metal Zn at 3.15 Å", "moved_from_there_Å": 0.17, "initial-state_shift_in_r²SCAN_eV": 0.12, "of_which_the_change_from_the_perfect_film_eV": -0.32, "shift_with_the_hole_eV": {"r²SCAN": -0.07, "LAK": -0.09, "HSE06": -0.07}}], "other_atoms_within_4_Å": {"columns": "the atom (and its neighbours), its distance from the defect in Å, its initial-state shift in r²SCAN, and the change in that from the perfect film, in eV", "rows": ["In 13 (5 O and 1 H, was 6 O) 2.28 0.33 0.28", "Zn 60 (4 O) 2.42 0.22 0.03", "O 94 (In2Zn2) 2.51 0.20 -0.07", "O 77 (In2Zn2) 2.71 0.06 -0.02", "O 112 (In2GaZn) 2.76 0.12 -0.27", "Zn 71 (4 O) 3.05 -0.24 -0.28", "Zn 69 (4 O) 3.10 0.19 0.01", "O 125 (InGaZn) 3.11 -0.49 -0.11", "O 108 (In2Zn2) 3.12 0.21 -0.10", "O 101 (In3) 3.20 -0.45 0.01", "O 131 (In2Zn2) 3.22 0.23 0.14", "O 166 (In2GaZn) 3.36 0.55 -0.22", "O 145 (In2Zn2) 3.41 0.15 -0.03", "In 1 (6 O, was 5 O) 3.48 -0.08 -0.50", "O 136 (In3Ga) 3.55 0.70 0.08", "Zn 68 (5 O) 3.57 -0.06 0.04", "In 5 (6 O) 3.62 -0.42 0.00", "In 22 (5 O, was 4 O) 3.86 0.22 -0.51"]}, "initial-state_shifts_in_r²SCAN_of_the_cell's_99_O": {"mean_change_from_the_perfect_film_of_the_11_within_4_Å_eV": -0.15, "greatest_eV": {"here": 0.81, "at_the_same_sites_in_the_perfect_film": 0.77}, "number_over_+0.8_eV": {"here": 1, "at_the_same_sites_in_the_perfect_film": 0}}, "rough_addition_to_the_shifts_beside_the_defect_if_it_were_alone,_with_no_background_or_free_carriers,_as_a_point_charge_in_the_film's_calculated_static_permittivity_eV": -0.18, "mean_seconds_for_one_hole_on_16_vCPUs,_with_the_last_two_starting_from_r²SCAN's_orbitals": {"the start in PBEsol": 267, "r²SCAN": 424, "LAK": 577, "HSE06": 3017}, "run_times": ["r²SCAN ground state, with core levels and field gradients, in VASP, 2 runs (171 to 172 atoms): 748 to 950 s each on 16 vCPUs (AMD EPYC, Intel Xeon).", "single points with a core hole in r²SCAN, then LAK, then HSE06, in VASP, 2 runs (172 atoms): 3,916 to 4,659 s each on 16 vCPUs (AMD EPYC, Intel Xeon).", "LAK ground state, with core levels and field gradients, in VASP (172 atoms): 904 s on 16 vCPUs (AMD EPYC).", "HSE06 ground state, with core levels and field gradients, in VASP (172 atoms): 2,698 s on 16 vCPUs (Intel Xeon)."]}